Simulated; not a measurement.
{"formula": "PdPt3Cu2", "space_group": "Fddd", "property": "optical response and colour of a metal", "method": {"name": "r²SCAN", "program": "dft", "known_error": "In our tests on 21 metals, its reflectance near 633 nm missed the measured one by 4 percentage points in the median, but by 19 to 28 in copper, TiN and AuAl₂, and in an earlier test by 38 in VN."}, "notes": ["The spectrum is that of independent particles, without local fields or spin–orbit coupling. The free electrons' damping isn't calculated, but taken as 0.1 eV. The transitions between bands are smeared by 0.1 eV, and their lifetimes, which would smooth peaks and dips, are left out.", "A reflectance is a flat surface's at normal incidence, and the colour is that of its mirror reflection in daylight. They and ε are means over polarisations. The film is free-standing and has that mean ε, and the sunlight is AM1.5G. The sphere is far smaller than the wavelength, and a value for a range is a mean over photon energy.", "r²SCAN puts the filled d bands of Cu too high, so any transitions from them begin too low, in a true metal by some tenths of an eV.", "The lowest plasmon is taken as the first energy at which ε₁ rises through zero with an ε₂ under 2, or under 5 if that zero is sharp."], "caution": "The crystal's structure or ground state is in some doubt; see the notes after the results.", "values": {"unscreened_plasma_energy_of_free_electrons_eV": 2.96, "least_unscreened_plasma_energy_over_polarisations_eV": 2.6, "polarisation_of_plasmon_and_onset": "along c", "lowest_plasmon_eV": null, "interband_onset_eV": null, "reflectance_percent": {"450 nm": 63, "550 nm": 67, "633 nm": 71, "650 nm": 72}, "permittivity_at_633_nm": {"ε1": -16, "ε2": 23}, "interband_ε2": {"0.5 eV": 139, "0.75 eV": 101, "1 eV": 81, "1.25 eV": 60, "1.5 eV": 39, "2 eV": 22, "3 eV": 12, "5 eV": 5.0}, "plasmonic_quality_−ε1/ε2_at_633_nm": 0.7, "colour_CIELAB": {"L*": 86, "a*": 1, "b*": 4, "C*": 4}, "sunlight_absorbed_by_an_opaque_piece_percent": 29, "daylight_through_a_10_nm_film_percent": 20, "width_of_hyperbolic_range_eV": 0.0, "absorption_of_a_small_sphere_in_water_um2_per_um3": {"400 to 700 nm": 14, "700 to 1350 nm": 2.6}, "mean_interband_ε2_from_800_to_2500_nm": 79}, "structure": {"origin_choice": 2, "cell": {"a": 5.439, "b": 7.665, "c": 16.276}, "sites": [["Pd", "8a", 0.125, 0.125, 0.125], ["Pt", "8b", 0.125, 0.125, 0.625], ["Pt", "16g", 0.125, 0.125, 0.4608], ["Cu", "16g", 0.125, 0.125, 0.292]], "relaxed_in": "r²SCAN", "starting_structure": "a calculated one from the Alexandria database"}, "ground_state": {"method": "r²SCAN", "program": "dft", "energy_above_hull_meV_per_atom": 24, "magnetic_order": "none"}, "notes_on_the_results": {"notes": ["The free electrons' plasma energy is 2.96 eV (3.1 along a, 2.6 along b and 3.2 along c). The plasmon is given for light polarised along c, where the crystal conducts best. That polarisation's ε₁ first rises through zero at 6.01 eV, but with an ε₂ of 4.0 that is too damped to count as a plasmon. With such a loss a zero counts only if its width is under a fifth of its energy, and this one's width is 2.81 eV. That polarisation has no plasmon up to 24 eV.", "For light polarised along c, the ε₂ of the transitions between bands is already over 1 at 0.3 eV, the lowest energy that is looked at, so no onset is given.", "At 633 nm, depending on the polarisation, it reflects 70% along a, 72% along b and 71% along c, a contrast of 3 points by the unrounded values.", "The absorption of a small sphere of it in water has no strong, clear peak between 0.5 and 5 eV, but rises to 100 μm² per μm³ by 5 eV. The sphere's plasmon needs ε₁ near −3.5 and a small ε₂.", "From 6.53 eV to 7.60 eV, ε₁ is negative for one polarisation and positive for another, and that is the widest of several such stretches. But to count as hyperbolic it has to be larger in size than ε₂ in both, and no such range is 0.05 eV wide. Within that stretch it comes nearest at 6.84 eV, where ε is 0.13 + 4.1i along a, 0.35 + 4.4i along b and −0.35 + 4.5i along c.", "The remaining notes are on the crystal's structure and ground state.", "Another structure of this formula, one from OQMD in space group P-3m1, lies 17 meV per atom below the crystal."]}, "run_times": {"this_property": ["r²SCAN single point with independent-particle optics (12 atoms, 351 k-points, 205 bands, k·p interpolation between the k-points): 5.2 min on 4 vCPUs (Intel Xeon)."]}}